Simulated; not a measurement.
{"formula": "CaMn3P2", "space_group": "C2/m", "property": "band gap", "method": {"name": "HSE06, without phonons or spin–orbit coupling", "program": "dft", "known_error": "In our tests HSE06 closed several narrow gaps, of up to 0.3 eV, and an optical one of 0.75 eV. A zero can also be false where the real crystal has a lower symmetry."}, "notes": ["The run keeps the crystal's symmetry, so it could miss a gap that needs orbitals or charges to order.", "The remaining notes are on the crystal's structure and ground state.", "r²SCAN can give a metal moments that are too large, or that the real one lacks, and can choose the wrong order.", "r²SCAN's large moments on Mn made several metals' volumes over 5% too large in our tests."], "caution": "The crystal's structure or ground state is in some doubt; see the notes after the results.", "structure": {"cell": {"a": 15.396, "b": 3.767, "c": 8.556, "beta": 121.61}, "sites": [["Ca", "4i", 0.1317, 0, 0.0979], ["Mn", "4i", 0.0351, 0, 0.3872], ["Mn", "4i", 0.3212, 0, 0.5489], ["Mn", "4i", 0.3982, 0, 0.3336], ["P", "4i", 0.2067, 0, 0.6631], ["P", "4i", 0.4961, 0, 0.8]], "relaxed_in": "r²SCAN", "starting_structure": "a calculated one from the Alexandria database"}, "values": {"band_gap_eV": 0.0}, "ground_state": {"method": "r²SCAN", "program": "dft", "energy_above_hull_meV_per_atom": 134, "band_gap_eV": 0.0, "magnetic_order": "antiferromagnetic"}, "notes_on_the_results": {"notes": ["The remaining notes are on the crystal's structure and ground state.", "The crystal's relaxation moved far from the starting structure."]}, "run_times": {"this_property": ["HSE06 single point with band energies (24 atoms, 42 k-points, bands at 11 k-points, spin-polarised): 2.7 min on 32 vCPUs (AMD EPYC).", "HSE06 single point (24 atoms, 42 k-points, spin-polarised): 98 s on 32 vCPUs (AMD EPYC).", "Together these used 2.3 vCPU-hours."]}}